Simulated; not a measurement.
{"material": "amorphous Si₅₁Al₄₉ oxynitride with 47% N", "family": "silicate glasses and oxynitrides", "design": {"base": "Al", "second": "Si", "second_percent": 51, "third": null, "third_percent": 0, "fourth": null, "fourth_percent": 0, "nitrogen": 47}, "nominal_atomic_percent": {"Al": 20.24, "N": 27.59, "O": 31.11, "Si": 21.07}, "method": "One cell of this glass, which learned potentials quenched from the melt and DFT then relaxed. One cell's values scatter about the glass's. Springs kept the hot anions from pairing. So fast a quench leaves more disorder than a real glass has, and the composition may really crystallise or unmix. VASP then calculated the cells in r²SCAN+rVV10 at one k-point, without spin. A cell counts as relaxed if no force is over 0.15 eV/Å. A learned potential proposes how the ions follow a strain or a field, and directions in which it slides are pinned. That can leave one cell's modulus a fifth too high. The moduli are Voigt's averages, an upper bound. Neighbours are counted within 1.32 times the cation's usual distance to its three nearest anions, and their means are over the cations. The mean bond length averages each kind of bond's median. The formation energy is from the elements' crystals and molecules, whose runs had their own cutoff and k-meshes, with no correction. The electrons' responses are plain r²SCAN's. The spectrum is of independent electrons on a finer mesh, with the empty bands raised by HSE06's shift. Tauc's line is fitted where α is 30,000 to 200,000 per cm, and no gap is given where it ends well below the cells' lowest transitions. The index is at 633 nm, from ε∞ in a finite field, with that spectrum's dispersion.", "check_against_measurements": {"summary": "Against measurements on dense films and bulk glasses of oxides and oxynitrides, this method's mean error, and its root-mean-square error in a change, were: density 1% low and 5% (45 cases); Young's modulus 18% low and 21% (29 cases); index 1% high and 3% (34 cases); dielectric constant κ 3% low and 37% (76 cases); Tauc gap 13% low and 23% (31 cases, and 1 with no value). Over amorphous materials of all sorts, they were 1% high and 2% for 50 bond lengths, and 1% high and 13% for 53 coordination numbers. No formation energy or thermal conductivity was compared.", "properties": {"density": {"bar": "met", "least_change_taken_as_resolved": "12%"}, "Young's modulus": {"bar": "missed, with an error in a change of 21% (23% among films), against a bar of 11% and 64% for predicting no change", "least_change_taken_as_resolved": "26%"}, "refractive index": {"bar": "missed, with an error in a change of 4.1% among films, against a bar of 3.5% and 19% for predicting no change", "least_change_taken_as_resolved": "7%"}, "dielectric constant κ": {"bar": "missed, with an error in a change of 37% (45% among films), against a bar of 15% and 90% for predicting no change", "least_change_taken_as_resolved": "57%"}, "Tauc gap": {"bar": "missed, with an error in a change of 23%, against a bar of 9% and 39% for predicting no change", "least_change_taken_as_resolved": "26%"}, "mean bond length": {"bar": "missed, with an error in a change of 2.7% among films, against a bar of 2% and 22% for predicting no change", "least_change_taken_as_resolved": "4%"}, "mean coordination number": {"bar": "missed, with an error in a change of 13% (15% among films), against a bar of 10% and 69% for predicting no change", "least_change_taken_as_resolved": "17%"}}}, "atoms_in_the_cell": {"Al": 21, "N": 29, "O": 32, "Si": 22}, "density_g_per_cm3": 2.974, "youngs_modulus_gpa": 178.979, "mean_coordination": 4.163, "mean_bond_length_angstrom": 1.776, "formation_energy_ev_per_atom": -2.12, "static_dielectric_constant": 8.661, "refractive_index": 1.827, "tauc_gap_ev": 5.173, "bulk_modulus_gpa": 118.213, "shear_modulus_gpa": 71.726, "electronic_dielectric_constant": 3.266, "hse06_gap_between_levels_at_gamma_ev": 4.112, "failures": [], "structure_from_the_learned_potential": {"cubic_cell_side_angstrom": 10.568, "positions_angstrom": {"Al": [[2.744, 0.035, 0.38], [7.321, 4.305, 8.144], [2.601, 2.908, 2.081], [0.142, 0.907, 9.385], [2.859, 7.765, 7.641], [3.781, 4.966, 10.127], [7.341, 9.007, 3.231], [10.313, 9.897, 3.672], [2.678, 4.853, 7.454], [5.198, 4.912, 1.995], [6.523, 3.219, 5.314], [5.942, 1.596, 8.104], [9.165, 2.261, 7.61], [0.086, 4.343, 3.162], [1.206, 6.259, 5.356], [5.963, 9.842, 0.899], [5.666, 9.185, 8.575], [0.15, 1.709, 1.614], [9.399, 8.131, 5.213], [2.163, 8.753, 5.238], [6.442, 6.863, 10.306]], "N": [[7.421, 0.822, 6.923], [0.741, 5.346, 7.183], [7.616, 1.876, 4.519], [9.39, 1.293, 0.257], [7.093, 0.51, 9.492], [2.765, 6.11, 0.796], [2.864, 6.587, 6.073], [9.975, 2.621, 5.962], [2.511, 2.295, 3.88], [7.438, 8.823, 8.01], [1.516, 6.824, 3.397], [9.623, 5.684, 2.518], [4.177, 3.433, 1.201], [8.009, 6.991, 0.73], [10.063, 2.615, 3.093], [4.804, 0.118, 8.035], [2.001, 1.037, 1.762], [8.799, 9.858, 4.758], [6.851, 6.168, 8.418], [4.224, 5.324, 8.308], [7.591, 10.034, 1.757], [0.315, 7.492, 0.826], [8.363, 6.978, 6.118], [5.597, 6.369, 5.808], [1.748, 7.15, 8.989], [3.872, 8.346, 4.548], [2.453, 9.4, 6.922], [9.493, 7.14, 8.804], [4.136, 5.766, 3.34]], "O": [[1.766, 0.483, 9.582], [8.051, 2.952, 9.125], [6.29, 9.895, 4.586], [0.033, 5.037, 9.754], [7.414, 7.113, 3.611], [10.222, 10.499, 2.08], [9.332, 9.289, 10.336], [0.128, 2.592, 8.722], [5.344, 5.66, 0.333], [0.949, 3.038, 0.658], [0.02, 4.953, 4.878], [7.456, 4.667, 4.911], [6.358, 3.222, 7.125], [0.52, 7.937, 5.624], [4.625, 0.583, 0.607], [9.849, 8.19, 3.352], [2.737, 8.867, 0.439], [6.719, 2.297, 0.856], [8.882, 4.325, 7.321], [5.777, 8.548, 10.251], [4.914, 2.967, 4.828], [5.563, 8.885, 2.456], [9.561, 0.431, 8.134], [3.982, 0.171, 3.458], [6.919, 4.905, 2.274], [3.276, 1.391, 6.271], [1.462, 10.13, 4.138], [5.142, 2.583, 9.382], [1.783, 4.434, 2.61], [2.681, 3.857, 6.061], [2.367, 4.002, 9.195], [4.679, 7.859, 7.903]], "Si": [[3.386, 2.692, 5.247], [4.816, 9.436, 3.796], [8.03, 6.035, 2.166], [3.41, 0.113, 7.192], [2.638, 5.893, 2.492], [7.518, 0.354, 5.287], [9.002, 10.32, 0.981], [1.964, 7.467, 0.122], [8.115, 7.29, 7.795], [0.111, 7.031, 2.467], [4.142, 6.67, 4.859], [7.996, 10.388, 8.195], [5.116, 2.234, 0.384], [9.213, 2.364, 4.477], [0.882, 3.673, 9.748], [7.807, 1.817, 10.311], [0.359, 6.205, 8.626], [7.177, 6.237, 5.127], [5.286, 6.326, 7.546], [9.413, 7.639, 10.486], [10.217, 4.298, 6.358], [2.461, 0.728, 3.369]]}}, "structure_relaxed_by_dft": {"cubic_cell_side_angstrom": 10.549, "positions_angstrom": {"Al": [[2.77, 0.042, 0.362], [7.31, 4.297, 8.135], [2.582, 2.897, 2.064], [0.182, 0.909, 9.342], [2.856, 7.752, 7.635], [3.774, 4.96, 10.101], [7.333, 9.0, 3.244], [10.3, 9.871, 3.661], [2.672, 4.871, 7.428], [5.189, 4.898, 1.993], [6.492, 3.209, 5.302], [5.935, 1.6, 8.091], [9.12, 2.234, 7.574], [0.097, 4.339, 3.153], [1.2, 6.251, 5.345], [5.957, 9.811, 0.912], [5.652, 9.174, 8.559], [0.15, 1.705, 1.613], [9.377, 8.106, 5.193], [2.153, 8.758, 5.245], [6.427, 6.843, 10.285]], "N": [[7.451, 0.838, 6.928], [0.733, 5.339, 7.167], [7.582, 1.867, 4.5], [9.389, 1.295, 0.247], [7.094, 0.504, 9.486], [2.765, 6.102, 0.793], [2.859, 6.568, 6.081], [9.945, 2.607, 5.935], [2.473, 2.289, 3.87], [7.419, 8.808, 7.987], [1.516, 6.815, 3.392], [9.611, 5.672, 2.503], [4.168, 3.426, 1.205], [8.001, 6.969, 0.717], [10.02, 2.625, 3.068], [4.797, 0.126, 8.002], [2.006, 1.024, 1.742], [8.77, 9.833, 4.737], [6.844, 6.155, 8.409], [4.223, 5.306, 8.293], [7.58, 10.023, 1.764], [0.323, 7.489, 0.818], [8.354, 6.951, 6.108], [5.592, 6.367, 5.799], [1.748, 7.129, 8.972], [3.851, 8.337, 4.555], [2.424, 9.384, 6.939], [9.483, 7.139, 8.783], [4.135, 5.755, 3.339]], "O": [[1.826, 0.508, 9.518], [8.039, 2.95, 9.111], [6.272, 9.873, 4.607], [0.027, 5.029, 9.746], [7.41, 7.103, 3.611], [10.21, 10.487, 2.075], [9.307, 9.277, 10.316], [0.128, 2.59, 8.695], [5.337, 5.638, 0.332], [0.969, 3.019, 0.654], [0.026, 4.938, 4.866], [7.437, 4.646, 4.893], [6.352, 3.211, 7.113], [0.517, 7.931, 5.604], [4.633, 0.58, 0.615], [9.825, 8.172, 3.335], [2.745, 8.858, 0.422], [6.72, 2.298, 0.869], [8.862, 4.316, 7.301], [5.765, 8.528, 10.234], [4.877, 2.93, 4.854], [5.554, 8.863, 2.47], [9.568, 0.412, 8.122], [3.985, 0.186, 3.465], [6.906, 4.898, 2.277], [3.181, 1.386, 6.276], [1.461, 10.113, 4.129], [5.145, 2.575, 9.375], [1.789, 4.427, 2.601], [2.64, 3.855, 6.051], [2.363, 4.007, 9.174], [4.669, 7.844, 7.892]], "Si": [[3.335, 2.676, 5.245], [4.805, 9.422, 3.807], [8.019, 6.023, 2.159], [3.367, 0.127, 7.216], [2.639, 5.888, 2.489], [7.506, 0.357, 5.289], [8.984, 10.311, 0.979], [1.967, 7.455, 0.118], [8.102, 7.278, 7.78], [0.114, 7.02, 2.454], [4.132, 6.663, 4.857], [8.001, 10.361, 8.197], [5.116, 2.237, 0.399], [9.176, 2.369, 4.452], [0.88, 3.664, 9.725], [7.802, 1.82, 10.296], [0.356, 6.192, 8.61], [7.167, 6.217, 5.116], [5.281, 6.313, 7.535], [9.402, 7.628, 10.464], [10.202, 4.277, 6.345], [2.458, 0.724, 3.353]]}}, "run_times": ["melt and quench on the learned potential PET-MAD-S 1.6 (with VASP's single points, to correct its pressure), 6 runs (99 to 104 atoms): 5,234 to 5,601 s each on 4 vCPUs (Intel Xeon).", "r²SCAN+rVV10 relaxation in VASP, 6 runs (99 to 104 atoms): 271 to 481 s each on 16 vCPUs (AMD EPYC).", "r²SCAN response to a field in VASP, 4 runs (99 to 104 atoms): 758 to 965 s each on 16 vCPUs (AMD EPYC).", "r²SCAN+rVV10 force constants in VASP, 4 runs (99 to 104 atoms): 463 to 754 s each on 16 vCPUs (AMD EPYC, Intel Xeon).", "r²SCAN+rVV10 elastic constants in VASP, 6 runs (99 to 104 atoms): 700 to 1,622 s each on 16 vCPUs (AMD EPYC).", "HSE06 levels in VASP, 4 runs (99 to 104 atoms): 129 to 225 s each on 16 vCPUs (AMD EPYC).", "r²SCAN optical spectrum in VASP, 4 runs (99 to 104 atoms): 483 to 590 s each on 16 vCPUs (AMD EPYC)."]}